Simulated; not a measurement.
{"formula": "C15H18N4", "space_group": "P-1", "property": "refractive index and optical absorption", "method": {"name": "r²SCAN+rVV10 by independent particles, moved to HSE06's gap, without excitons, local fields, phonons or spin–orbit coupling", "program": "dft", "known_error": "In our tests on three crystals of molecules or rare-gas atoms the refractive index was 6 to 9% too high, partly because their relaxed cells are denser than the measured ones."}, "notes": ["Local fields, which are strong in a molecule or a molecular ion, would lower the index most along its bonds, and can halve the birefringence.", "The onsets rest on HSE06's gap, which is too narrow in such crystals, and leave out excitons, which lower a real edge and so take back much of that error, or reverse it. In our two tests, that gap lay 0.3 and 0.4 eV above the measured edge of absorption.", "Coordinates of k are in the reciprocal axes of the conventional cell."], "caution": "The crystal's structure or ground state is in some doubt; see the notes after the results.", "structure": {"cell": {"a": 7.646, "b": 7.251, "c": 12.85, "alpha": 81.17, "beta": 89.44, "gamma": 65.02}, "sites": [["C", "2i", -0.0147, 0.245, 0.4644], ["C", "2i", 0.0097, 0.2478, 0.6398], ["C", "2i", 0.0629, 0.7593, 0.2567], ["C", "2i", 0.1248, 0.7544, 0.6307], ["C", "2i", 0.1698, 0.3092, 0.132], ["C", "2i", 0.2371, 0.7624, 0.239], ["C", "2i", 0.2389, 0.783, 0.0424], ["C", "2i", 0.2469, 0.2608, 0.5355], ["C", "2i", 0.3286, 0.7637, 0.1414], ["C", "2i", 0.3339, 0.7791, 0.9509], ["C", "2i", 0.3808, 0.2659, 0.948], ["C", "2i", 0.4355, 0.2738, 0.5237], ["C", "2i", 0.5205, 0.7427, 0.1425], ["C", "2i", 0.4731, 0.2225, 0.2382], ["C", "2i", 0.4706, 0.2493, 0.0469], ["H", "2i", 0.0304, 0.2411, 0.8063], ["H", "2i", 0.0274, 0.8519, 0.6825], ["H", "2i", 0.09, 0.8033, 0.0376], ["H", "2i", 0.1161, 0.3365, 0.2095], ["H", "2i", 0.193, 0.5967, 0.6746], ["H", "2i", 0.0905, 0.4496, 0.0751], ["H", "2i", 0.1408, 0.1842, 0.1097], ["H", "2i", 0.2359, 0.8064, 0.608], ["H", "2i", 0.2593, 0.7942, 0.8768], ["H", "2i", 0.3193, 0.7599, 0.3081], ["H", "2i", 0.2343, 0.2802, 0.9434], ["H", "2i", 0.3997, 0.9261, 0.7493], ["H", "2i", 0.5187, 0.3448, 0.2452], ["H", "2i", 0.4523, 0.3237, 0.4415], ["H", "2i", 0.4075, 0.266, 0.7831], ["H", "2i", 0.4446, 0.8765, 0.4483], ["H", "2i", 0.4448, 0.3821, 0.571], ["H", "2i", 0.6258, 0.7793, 0.7005], ["N", "2i", 0.0942, 0.7565, 0.4435], ["N", "2i", 0.1568, 0.2517, 0.4491], ["N", "2i", 0.1815, 0.2578, 0.632], ["N", "2i", 0.3742, 0.259, 0.1364]], "relaxed_in": "r²SCAN+rVV10", "starting_structure": "a measured one from the Crystallography Open Database"}, "values": {"refractive_index_at_long_wavelengths": 2.01, "electronic_permittivity": 4.03, "refractive_index_at_589_nm": 2.52, "refractive_index_at_589_nm_by_polarisation": {"nearly perpendicular to the ac plane": 1.57, "at 37° from a": 1.86, "at 37° from c": 3.61}, "birefringence_at_long_wavelengths": 0.985, "birefringence_at_589_nm": 2.04, "abbe_number": null, "onset_of_direct_absorption_at_1_per_μm_eV": 2.34, "onset_above_band_gap_eV": 0.03, "onset_of_direct_absorption_at_10_per_μm_eV": 2.38, "direct_absorption_at_589_nm_per_μm": 0, "efficiency_of_an_ideal_solar_cell_0.5_μm_thick_by_direct_absorption_percent": 14.1}, "ground_state": {"method": "r²SCAN+rVV10", "program": "dft", "energy_above_hull_meV_per_atom": 159, "magnetic_order": "none"}, "notes_on_the_results": {"notes": ["Every transition is moved up by 0.53 eV, which makes the least direct gap 2.34 eV, as in HSE06. The band gap in HSE06 is 2.31 eV, and without phonons nothing is absorbed between the two.", "The transition across r²SCAN+rVV10's least direct gap, at the zone-boundary point k = (0, 0, 0.5), is forbidden or nearly so: its Kane energy 2|p|²/m is under 0.01 eV. The first transition at that point whose mean Kane energy is 1 eV or more lies 0.33 eV higher. But absorption is strong just above that gap, so the transition across the least direct gap doesn't describe the edge.", "Some polarisation reaches 1 per μm at 2.34 eV, and at 3.90 eV all of them do, a spread of 1.57 eV. The first polarisation lies at 38° from c and the last at 22° from b, 77° apart. In between, the strongest absorption falls back to 1.5 per μm, at 3.82 eV.", "Up to 9 eV, the mean ε₂, smoothed by 0.1 eV, has peaks of 12 at 2.6 eV, 1.3 at 4.1 eV, 2.7 at 6.4 eV and 1.8 at 7.4 eV.", "The mean index rises by 1.2737 from 656 to 486 nm, for an Abbe number of 1.2, which doesn't count, since the crystal absorbs at or near those wavelengths.", "Sunlight (AM1.5G) offers 8.8 mA/cm² above the band gap of 2.31 eV, of which a film 500 nm thick on a mirror, with no reflection at its front, absorbs 7.6. With only the radiative loss of a perfect absorber with that gap, a film's efficiency would be 14.1%.", "The remaining notes are on the crystal's structure and ground state.", "The crystal's relaxation moved far from the starting structure.", "Its volume ends 9% smaller and its cell's b ends 8% shorter than in the measured structure from which it began. The calculation leaves out thermal and zero-point expansion.", "In our tests on crystals of molecules, so narrow a gap in r²SCAN+rVV10 was typically 25 to 40% narrower than HSE06's, which may itself be too narrow."]}, "run_times": {"this_property": ["HSE06 single point with band energies (74 atoms, 18 k-points, bands at 6 k-points): 26 s on 32 vCPUs (AMD EPYC).", "r²SCAN+rVV10 single point with independent-particle optics (74 atoms, 32 k-points, 8-point k-mesh for the optics, 262 bands, k·p interpolation between the k-points): 35 s on 16 vCPUs (AMD EPYC).", "r²SCAN+rVV10 single point with independent-particle optics (74 atoms, 32 k-points, 1 k-point for the optics, 93 empty bands): 35 s on 16 vCPUs (AMD EPYC).", "Together these used 33 vCPU-minutes."]}}